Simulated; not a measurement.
{"formula": "Pd2SnP", "space_group": "Pnma", "property": "orbital make-up of the electronic states", "method": {"name": "r²SCAN, with Löwdin's projections of the states", "program": "our DFT code", "known_error": "In our tests on 61 crystals, our DFT code and VASP agreed within 0.05 eV on a centre and 1 point on a share nine times in ten, but another choice of orbitals often changes a share by 10 to 60% of itself, and typically moves a centre by 0.1 eV, or by 0.3 for an early metal's d and 0.7 for a metal's p."}, "notes": ["Our DFT code projects the states on free atoms' orbitals, made orthogonal by Löwdin's method, and our own script averages over energy, so counts and shares are approximate.", "A shell's centre is the mean energy of the middle 80% of its filled states, over all its element's atoms, and its marks are the means around their 10% and 90% points. Its count includes its share of the bonds, so a formally empty shell has one too.", "Energies are from the Fermi level, and states are counted down to −12 eV, or −17 for Sn 5s, Sn 5p and P 3p. A shell may have gaps between its marks, so its centre is a mean and needn't be a level. Weight in a distant band can pull a mark far out, and the centre too.", "Densities of states are of both spins, and are converged to about 5%, except beside narrow peaks and in dips. Those at the Fermi level are averaged over about 0.1 eV, so beside a steep edge they take in its tail.", "The rest of the states lies in shells that aren't named, such as most elements' outer s, or in no orbital, as between the atoms. Most metals' empty p shells aren't projected on, so their neighbours' counts and shares take in part of that weight.", "These states are calculated without spin–orbit coupling, which would split Sn 5p."], "values": {"filled_shells": {"Pd 4d": {"electrons_per_atom": 9.2, "centre_eV": -3.88, "lower_mark_eV": -6.0, "upper_mark_eV": -2.0}, "Sn 5s": {"electrons_per_atom": 1.5, "centre_eV": -7.44, "lower_mark_eV": -9.4, "upper_mark_eV": -2.3}, "Sn 5p": {"electrons_per_atom": 2.4, "centre_eV": -3.27, "lower_mark_eV": -6.9, "upper_mark_eV": -0.7}, "P 3p": {"electrons_per_atom": 3.5, "centre_eV": -4.37, "lower_mark_eV": -6.6, "upper_mark_eV": -0.8}}, "states_at_the_fermi_level_per_eV_per_atom": 0.27, "mean_states_per_eV_per_atom_in_ranges_from_the_fermi_level": {"−1.5 to 0 eV": 0.45, "−0.3 to 0 eV": 0.27, "0 to 0.3 eV": 0.28, "0 to 1.5 eV": 0.39}, "shares_at_the_fermi_level_percent": {"Pd 4d": 31, "P 3p": 30, "Sn 5p": 25, "Sn 5s": 4, "the rest": 11}, "states_at_the_fermi_level_per_eV_per_atom_of_its_element": {"Pd 4d": 0.17, "Sn 5s": 0.047, "Sn 5p": 0.27, "P 3p": 0.32}}, "structure": {"cell": {"a": 13.868, "b": 3.723, "c": 5.506}, "sites": [["Pd", "4c", 0.0801, 0.25, 0.0146], ["Pd", "4c", 0.1223, 0.25, 0.5073], ["Sn", "4c", 0.2953, 0.25, 0.3026], ["P", "4c", 0.4597, 0.25, 0.792]], "relaxed_in": "r²SCAN", "starting_structure": "a calculated one from the Alexandria database"}, "ground_state": {"method": "r²SCAN", "program": "our DFT code", "energy_above_hull_meV_per_atom": 86, "magnetic_order": "none"}, "notes_on_the_results": {"notes": ["Within 1.5 eV of the Fermi level the density of states, per eV and atom and averaged over about 0.1 eV, is highest (0.61) at −0.80 eV. Within 1.5 eV of the Fermi level it is lowest (0.27) at −0.10 eV."]}, "run_times": {"this_property": ["Our DFT code, r²SCAN single point with density of states (16 atoms, 210 k-points, 1,080-point k-mesh for the density of states): 94 s on 16 vCPUs (Intel Xeon)."]}}